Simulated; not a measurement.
{"formula": "SrBi2O6", "space_group": "P-31m", "property": "relaxed structure and ground state", "method": {"name": "revPBE", "program": "dft", "in_general": "The crystal is relaxed with density functional theory in a plane-wave PAW code, using revPBE, a GGA functional, with spin. DFT starts from a learned potential's guess (PET-MAD or PET-OMat) where that lies near the starting structure, and from the starting structure too where the guess goes far. A few collinear magnetic orders are tried wherever a moment survives, and the relaxation keeps the starting symmetry unless such an order lowers it. All this is at 0 K, for perfectly ordered crystals, without zero-point energy, spin–orbit coupling, a Hubbard U or long-range dispersion forces."}, "values": {"volume_Å3_per_atom": 17.13, "density_g_per_cm3": 6.48, "formation_energy_eV_per_atom": -1.228, "band_gap_eV": 1.17, "least_direct_gap_eV": 1.44, "magnetic_order": "none"}, "structure": {"cell": {"a": 5.671, "c": 5.535}, "sites": [["Sr", "1a", 0, 0, 0], ["Bi", "2d", "1/3", "2/3", 0.5], ["O", "6k", 0.3712, 0, 0.2843]], "relaxed_in": "revPBE", "starting_structure": "a measured one from the Crystallography Open Database", "before_relaxation": {"space_group": "P-31m", "cell": {"a": 5.541, "c": 5.34}, "sites": [["Sr", "1a", 0, 0, 0], ["Bi", "2d", "1/3", "2/3", 0.5], ["O", "6k", 0.3722, 0, 0.2764]]}}, "measured": ["Measured at an unlisted temperature: a = 5.541 Å and c = 5.340 Å (Kumada et al., Journal of Asian Ceramic Societies 2, 150, 2014; COD 1544910). The relaxed volume is 8.6% larger. In the measured cell, the relaxed fractional coordinates put every atom within 0.05 Å of its measured place."], "notes_on_the_results": {"notes": ["Relaxed SrBi₂O₆: space group P-31m, 9 atoms in the primitive cell, 17.13 Å³ per atom, 6.48 g/cm³", "Neighbours: Sr has 6 O at 2.63 Å [SrO₆ octahedron]. Bi has 6 O at 2.15 Å [BiO₆ octahedron, angles 81 to 95°]. O has 2 Bi at 2.15 Å (99° apart) and 1 Sr at 2.63 Å. The shortest Bi–Bi distance is 3.27 Å.", "Formation energy: −1.228 eV per atom, from fcc Sr (space group Fm-3m, ferromagnetic in revPBE, unlike the real metal), rhombohedral Bi (space group R-3m) and O₂ molecules.", "Magnetism: no moments survive from a start with parallel spins.", "Band gap (revPBE): 1.17 eV, indirect, from a point near k = (0.34, 0.33, 0.25) to Γ. The least direct gap is 1.44 eV, at Γ. Here k is in the reciprocal axes of the conventional cell."]}, "run_times": {"this_calculation": ["revPBE single point, 2 runs (9 atoms): 5 s (80 k-points, spin-polarised) and 6 s (7×7×7 k-mesh) on 4 vCPUs (AMD EPYC).", "revPBE relaxation (9 atoms, 80 k-points, 6 steps): 6 s on 4 vCPUs (AMD EPYC).", "revPBE single point with band energies, 2 runs (9 atoms, 4×4×4 k-mesh): 4 s (bands at 15 k-points) and 5 s (bands at 66 k-points) on 4 vCPUs (AMD EPYC).", "Together these used 1.7 vCPU-minutes."]}}